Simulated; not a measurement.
{"formula": "Zr5RuRh2", "space_group": "Pbam", "property": "Bader charges", "method": {"name": "r²SCAN, with Bader's analysis of the density", "program": "our DFT code", "known_error": "In our tests on over 100 crystals, our DFT code's and VASP's mean charges of an element differed by 0.01 e in the median, and by about 0.3 e at most, in perchlorates, where our DFT code's match a calculation with all the electrons."}, "notes": ["Sites are numbered by element in the order of the structure's list, and are given only where an element's atoms differ by 0.05 e or more.", "A Bader charge is not an oxidation state: in a salt it's usually smaller, and in an alloy it also counts how the atoms share the space.", "Our own script averages the atoms' charges, and gives any maximum of the density on a bond between two like atoms of a non-metal or metalloid to those atoms.", "Electrons between the atoms, as in an electride, count as an atom's unless the density has a maximum there."], "structure": {"cell": {"a": 5.709, "b": 11.432, "c": 4.582}, "sites": [["Zr", "2a", 0, 0, 0], ["Zr", "4g", 0.1501, 0.2664, 0], ["Zr", "4h", 0.1582, 0.62, 0.5], ["Ru", "2c", 0, 0.5, 0], ["Rh", "4h", 0.1604, 0.8868, 0.5]], "relaxed_in": "r²SCAN", "starting_structure": "a calculated one from the Alexandria database"}, "values": {"mean_charges_e": {"Zr": 1.12, "Ru": -1.81, "Rh": -1.89}, "charges_of_unlike_sites_e": {"Zr1": 1.36, "Zr2": 0.83, "Zr3": 1.29}, "mean_basin_volumes_Å3": {"Zr": 15.6, "Ru": 23.4, "Rh": 24.1}}, "ground_state": {"method": "r²SCAN", "program": "our DFT code", "energy_above_hull_meV_per_atom": 80, "magnetic_order": "none"}, "run_times": {"this_property": ["Our DFT code, r²SCAN single point with Bader charges (16 atoms, 288 k-points): 40 s on 16 vCPUs (Intel Xeon)."]}}